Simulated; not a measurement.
{"formula": "Tl2FeVF6", "space_group": "I4/mmm", "property": "refractive index and optical absorption", "method": {"name": "r²SCAN+U by independent particles, moved to HSE06's gap, without excitons, local fields, phonons or spin–orbit coupling", "program": "dft", "known_error": "We have no test on magnets, and in our tests on 54 other crystals with direct gaps over 1.2 eV, it missed the refractive index measured below the gap by 3% on average."}, "notes": ["In a magnet one shift for all transitions is crude, and those within an ion's own shell, which colour many such crystals, are missing. If p, d or f levels of Tl form a band edge, spin–orbit coupling mixes them, which can brighten a weak or forbidden transition, though not one that parity forbids, and can shrink the spread between polarisations.", "Spin–orbit coupling, which is left out, narrows the band gap by an estimated 0.19 eV, and may move the onsets by as much.", "HSE06 can hold up moments and open a false gap in a compound that is really a metal, as many with one d electron or a mixed valence are.", "The onsets share the error of HSE06's gap. In our tests on 44 magnetic insulators of 3d metals, HSE06 missed the measured gap, mostly an edge of absorption, by 0.7 eV on average, and was usually too wide.", "The remaining notes are on the crystal's structure and ground state.", "In our tests on five chlorides and bromides, the gap in r²SCAN with a U was up to 1.5 eV too narrow. We have tested no fluoride, whose gap may be several eV too narrow.", "With spin–orbit coupling a gap in r²SCAN+U is usually too narrow, so it needn't be nearer the real one than the gap without.", "r²SCAN+U can choose the wrong magnetic order, or give one to a crystal that really has none.", "With a U, an order of the d orbitals can distort a crystal far more than it really does."], "caution": "The crystal's structure or ground state is in some doubt; see the notes after the results.", "structure": {"cell": {"a": 5.978, "c": 8.228}, "sites": [["Tl", "4d", 0, 0.5, 0.25], ["Fe", "2a", 0, 0, 0], ["V", "2b", 0, 0, 0.5], ["F", "4e", 0, 0, 0.2445], ["F", "8h", 0.252, 0.252, 0]], "relaxed_in": "r²SCAN+U (U = 2.5 eV on Fe and 1 eV on V)", "starting_structure": "a calculated one from the Alexandria database"}, "values": {"refractive_index_at_long_wavelengths": 1.81, "electronic_permittivity": 3.28, "refractive_index_at_589_nm": 1.85, "refractive_index_at_589_nm_by_polarisation": {"across c": 1.84, "along c": 1.88}, "birefringence_at_long_wavelengths": 0.024, "birefringence_at_589_nm": 0.037, "abbe_number": null, "onset_of_direct_absorption_at_1_per_μm_eV": 3.37, "onset_above_band_gap_eV": 1.0, "onset_of_direct_absorption_at_10_per_μm_eV": 3.47, "direct_absorption_at_589_nm_per_μm": 0, "efficiency_of_an_ideal_solar_cell_0.5_μm_thick_by_direct_absorption_percent": 2.4}, "ground_state": {"method": "r²SCAN+U", "program": "dft", "energy_above_hull_meV_per_atom": 11, "magnetic_order": "antiferromagnetic"}, "notes_on_the_results": {"notes": ["Every transition is moved up by 0.88 eV, which makes the least direct gap 2.37 eV, as in HSE06. That is also its band gap.", "The transition across r²SCAN+U's least direct gap is forbidden or nearly so: its Kane energy 2|p|²/m is under 0.01 eV. No transition at that point up to 3.0 eV higher has a mean Kane energy of 1 eV.", "Direct absorption that is under 1 per μm, but can still matter in a thick piece, begins at the least direct gap of 2.37 eV.", "Some polarisation reaches 1 per μm at 3.34 eV, and at 3.68 eV all of them do, a spread of 0.34 eV. By axis, it is first reached at 3.68 eV across c and 3.34 eV along c. In between, the strongest absorption falls back to 1.6 per μm, at 3.68 eV.", "Up to 9 eV, the mean ε₂, smoothed by 0.1 eV, has peaks of 0.66 at 3.5 eV, 3.5 at 7.2 eV and 4.2 at 8.3 eV.", "The mean index rises by 0.0342 from 656 to 486 nm, for an Abbe number of 24.9, which doesn't count, since the crystal absorbs at or near those wavelengths.", "Sunlight (AM1.5G) offers 7.9 mA/cm² above the band gap of 2.37 eV, of which a film 500 nm thick on a mirror, with no reflection at its front, absorbs 1.3. With only the radiative loss of a perfect absorber with that gap, a film's efficiency would be 2.4%.", "The remaining notes are on the crystal's structure and ground state.", "The crystal's relaxation began in space group Immm with 10 atoms in the primitive cell, and ended within 0.03 Å of the higher symmetry of space group I4/mmm.", "The lowest calculated mixture of competing phases rests on the fitted energy of Fe, with which that metal's compounds are usually off by 0.1 eV for each of its atoms, and seldom by over 0.3. Alloys and other metal-rich compounds of Fe are left out in r²SCAN+U, and one of them might lower the mixture."]}, "run_times": {"this_property": ["HSE06 single point with band energies (20 atoms, 30 k-points, bands at 4 k-points, spin-polarised): 2.3 min on 16 vCPUs (Intel Xeon).", "r²SCAN+U single point with independent-particle optics (20 atoms, 192 k-points, 180 bands, k·p interpolation between the k-points, spin-polarised): 2.3 min on 16 vCPUs (Intel Xeon).", "r²SCAN+U single point with independent-particle optics (20 atoms, 192 k-points, 1 k-point for the optics, 47 empty bands, spin-polarised): 97 s on 16 vCPUs (Intel Xeon).", "Together these used 99 vCPU-minutes."]}}